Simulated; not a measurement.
{"formula": "TeO2", "space_group": "Pbca", "property": "large polarons", "method": {"name": "r²SCAN+rVV10, by Fröhlich's model and Feynman's solution of it, from the band masses, the Born charges and the vibrations at Γ, with the response to a field in r²SCAN", "program": "dft", "known_error": "In our tests on six simple semiconductors and halides, the electrons' coupling lay within 20% of the value that follows from measurements in five (listed by Devreese, arXiv:cond-mat/0004497) and was half of it in CuCl (whose measured phonon we took from memory), and holes, edges of d or f bands and compounds of Pb, Bi or Po weren't tested."}, "notes": ["Spin–orbit coupling is left out. Where an edge is made of the levels of Te, other than s levels, it can change that carrier's mass severalfold, and the other values change with the mass.", "Masses are in electron masses, at the polar phonons' energy from each band edge, and α is the Fröhlich coupling. The model leaves out short-range forces, which can trap a carrier whatever its α.", "The remaining notes are on the crystal's structure and ground state.", "A crystal with this formula and space group has been made, but this one began from another, predicted structure, and needn't have the same arrangement of atoms.", "The gap in r²SCAN+rVV10 is typically 20 to 30% too narrow, by our tests."], "caution": "Some of these results are doubtful; see the notes after them.", "values": {"electron_frohlich_coupling": null, "electron_polaron_binding_meV": null, "electron_polaron_mass_m_e": null, "hole_frohlich_coupling": null, "hole_polaron_binding_meV": null, "hole_polaron_mass_m_e": null, "mean_longitudinal_polar_phonon_meV": null}, "structure": {"cell": {"a": 5.21, "b": 13.784, "c": 5.105}, "sites": [["Te", "8c", 0.1869, 0.1276, 0.0755], ["O", "8c", 0.0171, 0.2076, 0.3325], ["O", "8c", 0.1375, 0.5476, 0.3272]], "relaxed_in": "r²SCAN+rVV10", "starting_structure": "a calculated one from the Alexandria database"}, "ground_state": {"method": "r²SCAN+rVV10", "program": "dft", "energy_above_hull_meV_per_atom": 9, "magnetic_order": "none"}, "notes_on_the_results": {"notes": ["A polar vibration is so soft that the coupling depends on small errors in the forces. The lowest polar one lies at 22 cm⁻¹, and its kinetic energy is 73% Te and 27% O. Adding (2.5 meV)² to the square of each vibration's energy changes the coupling by more than our limit of 8%.", "ε∞ is 4.54 and ε₀ is 13.4, and 1/ε∞ − 1/ε₀, as a mean over directions, is 0.140. The longitudinal polar modes that screen most lie between 3 and 88 meV. One mean stands for them only roughly. Of all this, only ε∞ counts as a value.", "Electrons, at Γ: the conductivity mass is 0.15, and α uses ⟨√m⟩² = 1.5. Summed over the polar modes, α is 3.69, and with a mean phonon of 41 meV the length √(ħ/2mω) is 7.8 Å. The polaron is bound by 159 meV, and its mass is 0.34. By direction and band, the masses run from about 0.72 to 16 or more, so one mass stands for them only roughly. None of these numbers for the electrons counts as a value, since they rest on that soft vibration, and since in some directions their band turns back short of the energy at which its mass is fitted, which can make the conductivity mass several times too light.", "Holes, at Γ: the conductivity mass is 1.1, and α uses ⟨√m⟩² = 1.1. Summed over the polar modes, α is 2.92, and with a mean phonon of 45 meV the length √(ħ/2mω) is 8.7 Å. The polaron is bound by 136 meV, and its mass is 2.1. None of these numbers for the holes counts as a value, since they rest on that soft vibration.", "The remaining notes are on the crystal's structure and ground state.", "The crystal lies 9 meV per atom above another structure of this formula, a measured one (COD 1530871) in space group P4_32_12, whose strongest bonds, judged by their lengths, form a three-dimensional network."]}, "run_times": {"this_property": ["r²SCAN+rVV10 finite-difference Γ-point phonons with their ground state (24 atoms, 32 k-points): 1.8 min on 16 vCPUs (AMD EPYC).", "r²SCAN DFPT permittivity and Born charges with their ground state (24 atoms, 32 k-points, further k-points of its own for the field's response): 25 s on 16 vCPUs (AMD EPYC).", "r²SCAN+rVV10 single point with band energies (24 atoms, 32 k-points, bands at 56 k-points): 12 s on 16 vCPUs (AMD EPYC).", "Together these used 38 vCPU-minutes."]}}